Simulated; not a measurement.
{"formula": "La3Ag3In", "space_group": "C2/m", "property": "plasma frequency and Fermi velocity", "method": {"name": "r²SCAN", "program": "The DFT code and BoltzTraP2 26.3.1", "known_error": "In our tests on 28 metals, its plasma frequencies missed the measured ones by 13% in the median and were mostly too high, most of all in the magnets Fe and FeSn, at 1.7 and 2.6 times the measured."}, "notes": ["BoltzTraP2 interpolated the bands from 2881 irreducible k-points. The sums over the Fermi surface are at 300 K, without spin–orbit coupling. The plasma frequency is Drude's, unscreened. All electrons are taken to have one mean free path λ, which isn't calculated. Correlations that make electrons heavier are left out.", "These are the figures of the magnetic order that is given, and can change much with that order."], "caution": "The crystal's structure or ground state is in some doubt; see the notes after the results.", "values": {"plasma_frequency_eV": 2.28, "rms_fermi_velocity_1e5_m_per_s": 2.32, "resistivity_times_mean_free_path_1e-16_ohm_m2": 24.3, "lowest_plasma_frequency_eV": 1.85, "highest_plasma_frequency_eV": 2.87, "resistivity_times_mean_free_path_along_best_axis_1e-16_ohm_m2": 16.2, "resistivity_times_mean_free_path_along_worst_axis_1e-16_ohm_m2": 35.2, "spin_polarisation_of_current_percent": -6}, "structure": {"cell": {"a": 11.545, "b": 4.598, "c": 15.62, "beta": 108.25}, "sites": [["La", "4i", 0.0341, 0, 0.3864], ["La", "4i", 0.1054, 0, 0.9207], ["La", "4i", 0.246, 0, 0.2288], ["Ag", "4i", 0.3724, 0, 0.4588], ["Ag", "4i", 0.3914, 0, 0.9245], ["Ag", "4i", 0.4674, 0, 0.7685], ["In", "4i", 0.2555, 0, 0.6057]], "relaxed_in": "r²SCAN", "starting_structure": "a calculated one from the Alexandria database"}, "ground_state": {"method": "r²SCAN", "program": "dft", "energy_above_hull_meV_per_atom": 75, "magnetic_order": "ferromagnetic"}, "notes_on_the_results": {"notes": ["The plasma frequency is 2.87 eV along b, 1.99 at 8° from a and 1.85 at 8° from the normal to the ab plane, with a root mean square of 2.28.", "The resistivity times λ is 16.2 × 10⁻¹⁶ Ω m² along b, 30.2 at 12° from a and 35.2 at 12° from the normal to the ab plane, with a harmonic mean of 24.3.", "The mean plasma frequency is 1.57 eV for the majority spin and 1.66 eV for the minority spin, which add in squares. In these sums the two spins have 0.54 and 0.50 states per eV and atom, with root-mean-square velocities of 2.21 and 2.43 × 10⁵ m/s. With one relaxation time, the current's spin polarisation is 6%, in favour of the minority spin.", "The remaining notes are on the crystal's structure and ground state.", "DFT often gives a metal weak moments that the real one lacks, so this one's may not be real."]}, "run_times": {"this_property": ["r²SCAN single point with band energies, 17 runs (14 atoms, 288 k-points, spin-polarised): from 84 s (bands at 320 k-points) to 6.9 min (bands at 431 k-points) on 16 vCPUs, summing to 67 min.", "BoltzTraP2, band interpolation and Boltzmann transport, 5 runs (14 atoms): from 4 s (23 bands, 61 irreducible k-points) to 50 s (24 bands, 2,881 irreducible k-points) on 4 vCPUs (AMD EPYC), summing to 72 s.", "Together these used 18 vCPU-hours."]}}